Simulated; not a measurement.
{"formula": "NaMn5Se8", "space_group": "Cm", "property": "magnetic ground state among collinear orders", "method": {"name": "r²SCAN", "program": "dft", "known_error": "On metals of V to Ni other than oxides and halides in our tests, it told rightly whether a magnet has a net moment or is an antiferromagnet in 82 of 96, made strong magnets' net moments 14% too large on average, and gave moments to 13 of 22 that have no magnetic order. Its competing phases and elements may have used any of our builds. Put on one zero, their energies agreed within 0.13 meV per atom in nine of ten, but about one magnetic run in fifty ended in another state."}, "notes": ["The moments are spins alone, and a site's is that within a sphere whose radius is about 0.4 of its atom's shortest bond.", "A label such as Mn1 counts that element's sites, in the structure's order.", "The polarisation is averaged over about 0.1 eV.", "Without a U, r²SCAN can turn an insulating sulfide or selenide with moments into a metal, as r²SCAN did GaV₄S₈ in our tests, though most such metals had no gap in HSE06 either.", "r²SCAN can give a metal moments that are too large, or that the real one lacks, and can choose the wrong order.", "r²SCAN's large moments on Mn made several metals' volumes over 5% too large in our tests."], "caution": "Some of these results are doubtful; see the notes after them.", "structure": {"cell": {"a": 19.385, "b": 3.74, "c": 8.774, "beta": 105.48}, "sites": [["Na", "2a", 0, 0, 0], ["Mn", "2a", 0.1263, 0, 0.4664], ["Mn", "2a", 0.1774, 0, 0.8477], ["Mn", "2a", 0.4724, 0, 0.5111], ["Mn", "2a", 0.7674, 0, 0.1755], ["Mn", "2a", 0.8214, 0, 0.5593], ["Se", "2a", 0.0475, 0, 0.6658], ["Se", "2a", 0.2389, 0, 0.3619], ["Se", "2a", 0.3031, 0, 0.0185], ["Se", "2a", 0.3996, 0, 0.7173], ["Se", "2a", 0.5476, 0, 0.3094], ["Se", "2a", 0.64, 0, 1.0052], ["Se", "2a", 0.708, 0, 0.6623], ["Se", "2a", 0.8978, 0, 0.3566]], "relaxed_in": "r²SCAN", "starting_structure": "a calculated one from the Alexandria database"}, "values": {"magnetic_order": "ferromagnetic", "kind_of_order_is_decided_in_this_method": true, "net_moment_μB_per_formula_unit": 20.0, "magnetisation_T": 0.76, "site_moments_μB": {"Mn1": 4.09, "Mn2": 3.87, "Mn3": 3.74, "Mn4": 3.87, "Mn5": 4.1, "Se1": -0.1, "Se2": -0.11, "Se3": -0.13, "Se4": -0.08, "Se5": -0.08, "Se6": -0.1, "Se7": -0.11, "Se8": -0.12}, "spin_polarisation_at_fermi_level_percent": 100, "whole_band_gap_of_the_insulating_spin_eV": 1.2, "list_of_orders": [{"order": "parallel spins", "energy_meV_per_magnetic_atom": 0}, {"order": "spins opposed in none of the Mn1–Mn2 pairs at 3.23 Å, none of the Mn4–Mn5 pairs at 3.25 Å, all of the Mn2–Mn4 pairs at 3.48 Å, none of the Mn3–Mn5 pairs at 3.59 Å, none of the Mn1–Mn3 pairs at 3.63 Å, none of the Mn3–Mn4 pairs at 4.66 Å, none of the Mn2–Mn3 pairs at 4.66 Å and none of the Mn1–Mn2 pairs at 4.94 Å", "energy_meV_per_magnetic_atom": 18.4}, {"order": "spins opposed in none of the Mn1–Mn2 pairs at 3.23 Å, all of the Mn4–Mn5 pairs at 3.25 Å, none of the Mn2–Mn4 pairs at 3.48 Å, all of the Mn3–Mn5 pairs at 3.59 Å, none of the Mn1–Mn3 pairs at 3.63 Å, none of the Mn3–Mn4 pairs at 4.66 Å, none of the Mn2–Mn3 pairs at 4.66 Å and none of the Mn1–Mn2 pairs at 4.94 Å", "energy_meV_per_magnetic_atom": 35}, {"order": "spins opposed in all of the Mn1–Mn2 pairs at 3.23 Å, all of the Mn4–Mn5 pairs at 3.25 Å, none of the Mn2–Mn4 pairs at 3.48 Å, all of the Mn3–Mn5 pairs at 3.59 Å, all of the Mn1–Mn3 pairs at 3.63 Å, none of the Mn3–Mn4 pairs at 4.66 Å, none of the Mn2–Mn3 pairs at 4.66 Å and all of the Mn1–Mn2 pairs at 4.94 Å", "energy_meV_per_magnetic_atom": 41}]}, "ground_state": {"method": "r²SCAN", "program": "dft", "energy_above_hull_meV_per_atom": 32}, "notes_on_the_results": {"notes": ["By their coarse meshes of k-points, the list's energies can be several meV off.", "This is the lowest state found from 42 collinear starts. The list's distances and energies, per Mn, are from rougher runs with fewer k-points, on the structure relaxed from parallel spins. With the two compared states relaxed and with the full k-points, the best other state lies 9.2 meV per Mn higher. The list leaves out further states, from +37 up.", "It is a half-metal, with its gap in the minority spin."]}}